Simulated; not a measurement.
{"formula": "CoCr3(PO4)4", "space_group": "Pm", "property": "relaxed structure and formation energy", "method": {"name": "r²SCAN+U (U = 2.3 eV on Co and 1 eV on Cr)", "program": "dft", "known_error": "On oxides and halides with a U in our tests, it missed measured formation enthalpies by 0.03 eV per atom and volumes by 1% on average. Its competing phases and elements may have used any of our builds. Put on one zero, their energies agreed within 0.13 meV per atom in nine of ten, but about one magnetic run in fifty ended in another state."}, "notes": ["A learned potential took the relaxation's first steps, and DFT finished it. No distortion of lower symmetry was looked for, except any that an order of spins or orbitals brings, so the crystal may be unstable against one.", "The hull is built from a list of measured and predicted phases of these elements, in the same method. Most of those were relaxed by a learned potential and then loosely by DFT, which in a few left the potential's cell as it was.", "The energies of the metals with a U, and of O₂, F₂ and Cl₂, each have a shift that is fitted to measured formation enthalpies.", "A label such as Cr1 counts that element's sites, in the structure's order.", "The formation energy is relative to Co's fitted energy, Cr's fitted energy, black P (measured enthalpies usually start from red P or else from white P, which lies higher) and O₂'s fitted energy.", "In our tests on oxides, the gap in r²SCAN with a U missed measured ones by 0.5 eV on average, and was about as often too wide as too narrow.", "r²SCAN+U can choose the wrong magnetic order, or give one to a crystal that really has none."], "caution": "Some of these results are doubtful; see the notes after them.", "values": {"formation_energy_eV_per_atom": -2.307, "energy_above_hull_meV_per_atom": 34, "band_gap_eV": 0.82, "gap_is_direct": false, "least_direct_gap_eV": 0.86, "density_g_per_cm3": 3.81, "volume_Å3_per_atom": 10.79, "magnetic_order": "ferrimagnetic", "kind_of_order_is_decided_in_this_method": false, "net_moment_μB_per_formula_unit": 5.0, "dimensions_of_bonding": 3, "is_polar": true, "nearest_neighbours_Å": {"P–O": 1.5, "Co–O": 1.85, "Cr–O": 1.91}, "neighbours": {"Co": "6 O at 1.85 to 2.11 Å [CoO₆ octahedron, uneven bonds, angles 70 to 105°]", "Cr1, Cr2 and Cr3": "6 O at 1.91 to 2.06 Å [CrO₆ octahedron, angles 70 to 109°]", "P1, P2, P3 and P4": "4 O at 1.50 to 1.58 Å", "O1, O3, O5, O6, O7 and O8": "1 P at 1.50 to 1.51 Å and 1 Cr at 1.91 to 1.97 Å (P–O–Cr 133 to 138°)", "O2 and O4": "1 P at 1.52 to 1.53 Å and 1 Co at 1.85 to 1.89 Å (P–O–Co 137 to 138°)", "O9 and O11": "1 P at 1.56 to 1.57 Å, 1 Cr at 2.00 to 2.03 Å and 1 Co at 2.07 to 2.11 Å", "O10 and O12": "1 P at 1.58 Å and 2 Cr at 2.03 to 2.06 Å"}, "shortest_distances_of_other_pairs_Å": {"Co–Cr": 3.7, "Cr–Cr": 3.7}, "lowest_mixture_of_other_formulas": [{"formula": "CrPO4", "space_group": "Imma", "share_of_atoms": 0.75, "formation_energy_eV_per_atom": -2.47, "structure_is_from": "the Materials Project"}, {"formula": "Co2P2O7", "space_group": "P2_1/c", "share_of_atoms": 0.229, "formation_energy_eV_per_atom": -2.133, "structure_is_from": "the Materials Project"}, {"formula": "O2", "share_of_atoms": 0.021}], "energy_above_that_mixture_meV_per_atom": 34}, "structure": {"cell": {"a": 4.719, "b": 5.658, "c": 9.702, "beta": 90.85}, "sites": [["Co", "1a", -0.0061, 0, 0.0096], ["Cr", "1a", 0.3906, 0, 0.5087], ["Cr", "1b", 0.4971, 0.5, 0.0473], ["Cr", "1b", 0.8923, 0.5, 0.5474], ["P", "1a", 0.5558, 0, 0.1893], ["P", "1a", 0.8364, 0, 0.6895], ["P", "1b", 0.0633, 0.5, 0.867], ["P", "1b", 0.3252, 0.5, 0.3648], ["O", "1a", 0.1508, 0, 0.6661], ["O", "1a", 0.2367, 0, 0.1616], ["O", "1a", 0.614, 0, 0.3426], ["O", "1a", 0.7806, 0, 0.8433], ["O", "1b", 0.1216, 0.5, 0.7139], ["O", "1b", 0.2583, 0.5, 0.2126], ["O", "1b", 0.6413, 0.5, 0.3902], ["O", "1b", 0.7482, 0.5, 0.8918], ["O", "2c", 0.2208, 0.2907, 0.9418], ["O", "2c", 0.1739, 0.2899, 0.4426], ["O", "2c", 0.7025, 0.2123, 0.1157], ["O", "2c", 0.6794, 0.2098, 0.6137]], "relaxed_in": "r²SCAN+U (U = 2.3 eV on Co and 1 eV on Cr)", "before_relaxation": {"source": "a calculated one from the Materials Project", "space_group": "Pm", "cell": {"a": 4.761, "b": 5.779, "c": 9.926, "beta": 90.46}, "sites": [["Co", "1a", 0, 0, 0], ["Cr", "1a", 0.4206, 0, 0.5065], ["Cr", "1b", 0.4748, 0.5, 0.0496], ["Cr", "1b", 0.9214, 0.5, 0.5474], ["P", "1a", 0.5355, 0, 0.1806], ["P", "1a", 0.8648, 0, 0.6859], ["P", "1b", 0.0247, 0.5, 0.8702], ["P", "1b", 0.3617, 0.5, 0.3692], ["O", "1a", 0.1816, 0, 0.6676], ["O", "1a", 0.2113, 0, 0.1662], ["O", "1a", 0.6105, 0, 0.3307], ["O", "1a", 0.7806, 0, 0.8337], ["O", "1b", 0.1163, 0.5, 0.7237], ["O", "1b", 0.2729, 0.5, 0.2225], ["O", "1b", 0.6791, 0.5, 0.3865], ["O", "1b", 0.7088, 0.5, 0.8855], ["O", "2c", 0.1765, 0.2947, 0.9503], ["O", "2c", 0.2131, 0.2942, 0.4488], ["O", "2c", 0.678, 0.208, 0.1059], ["O", "2c", 0.7138, 0.2056, 0.6063]]}}, "notes_on_the_results": {"notes": ["Through its 6 O, Co shares an edge with 1 P, and corners with 4 Cr and 4 P. Through their 6 O, Cr1 and Cr3 each share an edge with 1 P, and corners with 4 Cr (Cr–O–Cr 129°) and 4 P. Through its 6 O, Cr2 shares an edge with 1 P, and corners with 4 Co and 4 P. Through its 4 O, each P shares edges with 0 to 1 Co and 0 to 1 Cr, and corners with 0 to 2 Co and 2 to 4 Cr.", "Without a learned potential's first steps, DFT ends in a similar structure, which isn't clearly lower.", "No other structure of this formula was found to lie lower.", "Occupations of the d shells' natural orbitals, out of 1 for each spin, with U = 2.3 eV on Co and 1 eV on Cr: Co, majority 1.00 × 3, 0.99 × 2 and minority 1.00, 0.32, 0.20, 0.18, 0.16; Cr1, majority 0.98 × 2, 0.97, 0.29, 0.27 and minority 0.23, 0.20, 0.09, 0.08, 0.07; Cr2, majority 0.98, 0.97 × 2, 0.28 × 2 and minority 0.23, 0.22, 0.09 × 2, 0.08; Cr3, majority 0.98 × 3, 0.29, 0.27 and minority 0.23, 0.20, 0.09 × 2, 0.07.", "The electrons with a U may settle in several states, and this is the lowest that a search found in this cell.", "The band gap is indirect, from the zone-boundary point k = (0, 0.5, 0) to the zone-boundary point k = (0.5, 0.5, −0.5). Both edges of the gap belong to the majority spin. The least direct gap within one spin lies at the zone-boundary point k = (0.5, 0, 0). Here k is in the reciprocal axes of the conventional cell."]}, "run_times": {"relaxation_and_ground_state": ["The learned potential PET-OMat, first guess at the structure, which DFT may not use (24 atoms): 17 s on 4 vCPUs (AMD EPYC).", "r²SCAN+U single point, 14 runs (24 atoms): from 21 s (24 k-points, spin-polarised, light settings) to 57 s (36 k-points, spin-polarised) on 4 vCPUs (AMD EPYC), summing to 8.7 min.", "r²SCAN+U single point, 87 runs (spin-polarised): from 18 s (24 atoms, 72 k-points, light settings) to 73 s (48 atoms, 84 k-points) on 16 vCPUs, summing to 51 min.", "r²SCAN+U search for the lowest filling of the orbitals, 6 runs (24 atoms, spin-polarised, light settings): from 27 s (12 k-points) to 9.9 min (18 k-points) on 4 vCPUs (AMD EPYC), summing to 19 min.", "r²SCAN+U relaxation, 10 runs (spin-polarised): from 30 s (24 atoms, 36 k-points, 6 steps) to 89 s (48 atoms, 40 k-points, 5 steps) on 16 vCPUs (AMD EPYC), summing to 8.5 min.", "r²SCAN+U single point with band energies, 2 runs (24 atoms, 168 k-points, spin-polarised): 36 s (bands at 45 k-points) and 83 s (bands at 159 k-points) on 16 vCPUs (AMD EPYC).", "Together these used 18 vCPU-hours."]}}